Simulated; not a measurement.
{"material": "La(111) on B-ended TiB₂(0001) (aluminium diboride structure)", "family": "metal films on borides", "design": {"metal": "La(111)", "substrate": "TiB2(0001):B"}, "interface": "La(111) on B-ended TiB₂(0001) (aluminium diboride structure)", "metal_structure": "fcc", "model": "A clean film on a clean face, at 0 K. It is strained to a common cell with at least six of its atoms to a layer, and never to a smaller one or a multiple of that, even where the two lattices match, so it usually meets the face at many different sites. The work of adhesion is the work to part them, or twice the metal's surface energy if that is less. The contact angle follows from it by the Young–Dupré equation.", "method": "r²SCAN+rVV10 with PAW at 450 eV, in the DFT code. The learned potential PET-MAD searched for the face's reconstruction and the film's placing, and DFT relaxed the lowest that it found, with the ceramic's lower half held and the film's outer layers rigid. There is no dipole correction. Each material's crystal and surface energy, and an insulator's band edges, were calculated once beforehand, and aren't among this design's timed runs.", "check_against_measurements": {"summary": "The work of adhesion was compared with published wetting, mostly read at second hand (Samsonov 1973, Passerone 2006 and 2007, and others). Nearly all is of liquid drops, whose works were divided by 0.78, the median ratio of the liquids' measured tensions to the calculated surface energies. On 18 pairs, changes were 1.21 J/m² off, against 1.36 for predicting none. All 18 were calculated to wet fully, though 13 were measured at over 90°, perhaps on oxidised faces. Each value is then twice the metal's surface energy, whatever the substrate. With one disputed pair, Cu on TiB₂, the method is no better than predicting no change. The height is unchecked. Those pairs are all on TiB₂, ZrB₂ and HfB₂, so the other borides are unchecked, as are films of Sb, Bi and compounds.", "properties": {"work of adhesion": {"bar": "missed, with an error in a change of 1.21 J/m² where at most 0.45 was allowed, and 55% of signs right where 80% were needed", "least_change_taken_as_resolved": "1.3 J/m²"}}}, "work_of_adhesion_J_per_m2": 1.7, "work_to_part_J_per_m2": 4.33, "work_to_part_before_sides_relax_J_per_m2": 4.64, "work_to_part_by_PET_MAD_J_per_m2": 3.53, "given_back_as_sides_relax_J_per_m2": {"film": 0.17, "ceramic": 0.14}, "contact_angle_degrees": 0, "metal_surface_energy_J_per_m2": 0.85, "ceramic_surface_energy_mean_of_both_faces_J_per_m2": 4.68, "first_layer_above_highest_ceramic_atom_angstrom": 2.27, "first_layer_to_nearest_ceramic_atom": {"La–Ti": {"least_angstrom": 3.81, "mean_angstrom": 4.02, "film_atoms": 8, "film_atoms_near_the_least": 6, "near_means_within_angstrom": 0.35}, "La–B": {"least_angstrom": 2.54, "mean_angstrom": 2.62, "film_atoms": 8, "film_atoms_near_the_least": 8, "near_means_within_angstrom": 0.35}}, "in_the_top_angstrom_of_a_cell_of_the_bare_face": "2 B", "area_angstrom2": 94.9, "film_principal_strains": [0.0616, -0.0564], "angle_as_laid_between_film_shortest_in_plane_bond_and_face_shortest_repeat_degrees": 27.0, "k_mesh": [4, 2, 1], "structure_relaxed_by_PET_MAD": {"cell_angstrom": [[-6.045, 0.0, 0.0], [0.0, -15.706, 0.0], [0.0, 0.0, 30.521]], "elements": ["Ti", "Ti", "Ti", "Ti", "Ti", "Ti", "Ti", "Ti", "Ti", "Ti", "Ti", "Ti", "B", "B", "B", "B", "B", "B", "B", "B", "B", "B", "B", "B", "B", "B", "B", "B", "B", "B", "B", "B", "B", "B", "B", "B", "Ti", "Ti", "Ti", "Ti", "Ti", "Ti", "Ti", "Ti", "Ti", "Ti", "Ti", "Ti", "B", "B", "B", "B", "B", "B", "B", "B", "B", "B", "B", "B", "B", "B", "B", "B", "B", "B", "B", "B", "B", "B", "B", "B", "Ti", "Ti", "Ti", "Ti", "Ti", "Ti", "Ti", "Ti", "Ti", "Ti", "Ti", "Ti", "B", "B", "B", "B", "B", "B", "B", "B", "B", "B", "B", "B", "B", "B", "B", "B", "B", "B", "B", "B", "B", "B", "B", "B", "La", "La", "La", "La", "La", "La", "La", "La", "La", "La", "La", "La", "La", "La", "La", "La", "La", "La", "La", "La", "La", "La", "La", "La", "La", "La", "La", "La", "La", "La", "La", "La"], "positions_angstrom": [[-4.534, -13.088, 5.5], [-1.511, -13.088, 5.5], [-3.022, -10.47, 5.5], [-4.534, -7.853, 5.5], [-6.045, -10.47, 5.5], [-1.511, -7.853, 5.5], [-3.022, -5.235, 5.5], [-4.534, -2.617, 5.5], [-6.045, -5.235, 5.5], [-1.511, -2.617, 5.5], [-3.022, -15.705, 5.5], [-6.045, -15.705, 5.5], [-4.534, -11.343, 7.03], [-1.511, -11.343, 7.03], [-3.022, -8.725, 7.03], [-4.534, -6.108, 7.03], [-6.045, -8.725, 7.03], [-1.511, -6.108, 7.03], [-3.022, -3.49, 7.03], [-4.534, -0.872, 7.03], [-6.045, -3.49, 7.03], [-1.511, -0.872, 7.03], [-3.022, -13.96, 7.03], [-6.045, -13.96, 7.03], [-3.022, -12.215, 7.03], [-6.045, -12.215, 7.03], [-1.511, -9.598, 7.03], [-3.022, -6.98, 7.03], [-4.534, -9.598, 7.03], [-6.045, -6.98, 7.03], [-1.511, -4.363, 7.03], [-3.022, -1.745, 7.03], [-4.534, -4.363, 7.03], [-6.045, -1.745, 7.03], [-1.511, -14.833, 7.03], [-4.534, -14.833, 7.03], [-4.534, -13.088, 8.648], [-1.511, -13.088, 8.648], [-3.022, -10.47, 8.648], [-4.534, -7.853, 8.648], [0.0, -10.47, 8.648], [-1.511, -7.853, 8.648], [-3.022, -5.235, 8.648], [-4.534, -2.618, 8.648], [0.0, -5.235, 8.648], [-1.511, -2.618, 8.648], [-3.022, -0.0, 8.648], [0.0, 0.0, 8.648], [-4.534, -11.346, 10.268], [-1.512, -11.344, 10.246], [-3.021, -8.725, 10.263], [-4.533, -6.108, 10.248], [-0.002, -8.726, 10.262], [-1.51, -6.112, 10.264], [-3.021, -3.49, 10.26], [-4.532, -0.874, 10.252], [0.001, -3.49, 10.263], [-1.51, -0.873, 10.258], [-3.025, -13.96, 10.266], [0.003, -13.96, 10.263], [-3.025, -12.216, 10.26], [0.001, -12.216, 10.262], [-1.512, -9.596, 10.267], [-3.02, -6.982, 10.264], [-4.535, -9.598, 10.245], [-0.002, -6.982, 10.265], [-1.51, -4.362, 10.25], [-3.022, -1.746, 10.262], [-4.533, -4.362, 10.258], [0.002, -1.746, 10.26], [-1.511, -14.834, 10.247], [-4.533, -14.829, 10.262], [-4.535, -13.08, 11.941], [-1.512, -13.093, 11.877], [-3.026, -10.47, 11.884], [-4.534, -7.851, 11.878], [-0.003, -10.474, 11.883], [-1.514, -7.862, 11.943], [-3.012, -5.234, 11.881], [-4.53, -2.619, 11.902], [-0.007, -5.235, 11.886], [-1.508, -2.618, 11.901], [-3.029, -0.003, 11.886], [0.011, -0.003, 11.881], [-4.532, -11.328, 13.556], [-1.515, -11.343, 13.341], [-3.039, -8.74, 13.506], [-4.53, -6.102, 13.346], [0.004, -8.729, 13.486], [-1.503, -6.093, 13.51], [-3.034, -3.494, 13.477], [-4.523, -0.865, 13.414], [0.015, -3.5, 13.516], [-1.504, -0.884, 13.431], [-2.998, -13.958, 13.522], [-0.026, -13.967, 13.497], [-3.018, -12.214, 13.484], [-0.017, -12.204, 13.505], [-1.508, -9.614, 13.556], [-3.051, -6.975, 13.505], [-4.538, -9.599, 13.342], [0.024, -6.983, 13.522], [-1.502, -4.369, 13.409], [-3.006, -1.736, 13.52], [-4.528, -4.352, 13.437], [-0.011, -1.741, 13.476], [-1.506, -14.839, 13.346], [-4.525, -14.847, 13.503], [-10.706, -17.776, 15.728], [-7.906, -15.397, 15.816], [-10.913, -21.273, 15.82], [-7.677, -18.893, 15.734], [-10.755, -25.1, 15.868], [-7.672, -23.399, 15.687], [-10.704, -28.959, 15.684], [-7.74, -27.259, 15.865], [-7.668, -17.249, 18.983], [-10.907, -15.431, 18.953], [-7.873, -21.266, 18.956], [-10.692, -19.462, 18.98], [-7.731, -25.268, 18.964], [-10.74, -23.195, 18.933], [-7.721, -29.227, 18.934], [-10.752, -27.151, 18.964], [-10.044, -17.376, 22.001], [-7.021, -15.413, 22.001], [-10.044, -21.302, 22.001], [-7.021, -19.339, 22.001], [-10.044, -25.229, 22.001], [-7.021, -23.266, 22.001], [-10.044, -29.155, 22.001], [-7.021, -27.192, 22.001], [-12.058, -17.376, 25.021], [-9.036, -15.413, 25.021], [-12.058, -21.302, 25.021], [-9.036, -19.339, 25.021], [-12.058, -25.229, 25.021], [-9.036, -23.266, 25.021], [-12.058, -29.155, 25.021], [-9.036, -27.192, 25.021]]}, "structure_relaxed_by_DFT": {"cell_angstrom": [[-6.045, 0.0, 0.0], [0.0, -15.706, 0.0], [0.0, 0.0, 30.521]], "elements": ["Ti", "Ti", "Ti", "Ti", "Ti", "Ti", "Ti", "Ti", "Ti", "Ti", "Ti", "Ti", "B", "B", "B", "B", "B", "B", "B", "B", "B", "B", "B", "B", "B", "B", "B", "B", "B", "B", "B", "B", "B", "B", "B", "B", "Ti", "Ti", "Ti", "Ti", "Ti", "Ti", "Ti", "Ti", "Ti", "Ti", "Ti", "Ti", "B", "B", "B", "B", "B", "B", "B", "B", "B", "B", "B", "B", "B", "B", "B", "B", "B", "B", "B", "B", "B", "B", "B", "B", "Ti", "Ti", "Ti", "Ti", "Ti", "Ti", "Ti", "Ti", "Ti", "Ti", "Ti", "Ti", "B", "B", "B", "B", "B", "B", "B", "B", "B", "B", "B", "B", "B", "B", "B", "B", "B", "B", "B", "B", "B", "B", "B", "B", "La", "La", "La", "La", "La", "La", "La", "La", "La", "La", "La", "La", "La", "La", "La", "La", "La", "La", "La", "La", "La", "La", "La", "La", "La", "La", "La", "La", "La", "La", "La", "La"], "positions_angstrom": [[-4.534, -13.088, 5.5], [-1.511, -13.088, 5.5], [-3.022, -10.47, 5.5], [-4.534, -7.853, 5.5], [-6.045, -10.47, 5.5], [-1.511, -7.853, 5.5], [-3.022, -5.235, 5.5], [-4.534, -2.617, 5.5], [-6.045, -5.235, 5.5], [-1.511, -2.617, 5.5], [-3.022, -15.705, 5.5], [-6.045, -15.705, 5.5], [-4.534, -11.343, 7.03], [-1.511, -11.343, 7.03], [-3.022, -8.725, 7.03], [-4.534, -6.108, 7.03], [-6.045, -8.725, 7.03], [-1.511, -6.108, 7.03], [-3.022, -3.49, 7.03], [-4.534, -0.872, 7.03], [-6.045, -3.49, 7.03], [-1.511, -0.872, 7.03], [-3.022, -13.96, 7.03], [-6.045, -13.96, 7.03], [-3.022, -12.215, 7.03], [-6.045, -12.215, 7.03], [-1.511, -9.598, 7.03], [-3.022, -6.98, 7.03], [-4.534, -9.598, 7.03], [-6.045, -6.98, 7.03], [-1.511, -4.363, 7.03], [-3.022, -1.745, 7.03], [-4.534, -4.363, 7.03], [-6.045, -1.745, 7.03], [-1.511, -14.833, 7.03], [-4.534, -14.833, 7.03], [-4.534, -13.088, 8.648], [-1.511, -13.088, 8.648], [-3.022, -10.47, 8.648], [-4.534, -7.853, 8.648], [0.0, -10.47, 8.648], [-1.511, -7.853, 8.648], [-3.022, -5.235, 8.648], [-4.534, -2.618, 8.648], [0.0, -5.235, 8.648], [-1.511, -2.618, 8.648], [-3.022, 0.0, 8.648], [0.0, 0.0, 8.648], [-4.534, -11.343, 10.262], [-1.512, -11.344, 10.25], [-3.022, -8.724, 10.261], [-4.534, -6.106, 10.254], [-0.002, -8.723, 10.26], [-1.511, -6.107, 10.265], [-3.022, -3.49, 10.262], [-4.533, -0.874, 10.257], [0.001, -3.49, 10.264], [-1.51, -0.873, 10.261], [-3.024, -13.96, 10.262], [0.002, -13.96, 10.262], [-3.025, -12.217, 10.26], [0.0, -12.217, 10.261], [-1.512, -9.597, 10.262], [-3.021, -6.981, 10.262], [-4.535, -9.596, 10.25], [-0.002, -6.98, 10.262], [-1.511, -4.361, 10.257], [-3.022, -1.744, 10.264], [-4.533, -4.362, 10.261], [0.001, -1.745, 10.262], [-1.511, -14.835, 10.254], [-4.534, -14.833, 10.265], [-4.538, -13.091, 11.9], [-1.512, -13.086, 11.856], [-3.023, -10.472, 11.858], [-4.535, -7.854, 11.857], [-0.0, -10.468, 11.858], [-1.515, -7.849, 11.9], [-3.018, -5.232, 11.869], [-4.532, -2.611, 11.88], [0.002, -5.234, 11.874], [-1.51, -2.624, 11.88], [-3.02, -0.0, 11.874], [0.004, -0.003, 11.869], [-4.536, -11.332, 13.493], [-1.514, -11.338, 13.327], [-3.034, -8.733, 13.469], [-4.53, -6.106, 13.334], [-0.0, -8.733, 13.444], [-1.509, -6.104, 13.509], [-3.031, -3.496, 13.463], [-4.531, -0.862, 13.417], [0.016, -3.498, 13.499], [-1.503, -0.878, 13.394], [-3.007, -13.953, 13.497], [-0.022, -13.965, 13.494], [-3.024, -12.207, 13.442], [-0.012, -12.207, 13.468], [-1.514, -9.608, 13.492], [-3.043, -6.975, 13.494], [-4.536, -9.602, 13.33], [0.015, -6.987, 13.497], [-1.509, -4.373, 13.415], [-3.006, -1.737, 13.5], [-4.526, -4.356, 13.396], [-0.009, -1.739, 13.463], [-1.508, -14.835, 13.333], [-4.532, -14.836, 13.508], [-10.665, -17.792, 15.75], [-7.872, -15.417, 15.802], [-10.892, -21.242, 15.803], [-7.641, -18.866, 15.748], [-10.702, -25.014, 15.852], [-7.641, -23.476, 15.71], [-10.663, -28.882, 15.71], [-7.682, -27.343, 15.846], [-7.905, -17.307, 19.082], [-10.885, -15.47, 18.962], [-7.866, -21.253, 18.955], [-10.94, -19.477, 19.081], [-7.874, -25.425, 18.98], [-10.845, -23.225, 18.995], [-7.849, -29.232, 18.989], [-10.918, -27.052, 19.0], [-9.922, -17.366, 21.982], [-6.899, -15.403, 21.982], [-9.922, -21.293, 21.982], [-6.899, -19.33, 21.982], [-9.922, -25.219, 21.982], [-6.899, -23.256, 21.982], [-9.922, -29.146, 21.982], [-6.899, -27.182, 21.982], [-11.936, -17.366, 25.002], [-8.914, -15.403, 25.002], [-11.936, -21.293, 25.002], [-8.914, -19.33, 25.002], [-11.936, -25.219, 25.002], [-8.914, -23.256, 25.002], [-11.936, -29.146, 25.002], [-8.914, -27.182, 25.002]]}, "work_of_adhesion_is_capped": "The calculated work to part is larger than the metal's own work of cohesion, so the work of adhesion is the latter. The work to part is the interface's, and a margin of under about 0.1 J/m² doesn't settle which would break first.", "run_times": ["search of a film's placings with PET-MAD (140 atoms): 57 s on 16 vCPUs (Intel Xeon).", "r²SCAN+rVV10 relaxation of a slab, 5 runs (32 to 140 atoms): 48 to 576 s each on 16 vCPUs (AMD EPYC)."]}